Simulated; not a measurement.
{"formula": "CoMn2O6", "space_group": "C2/m", "property": "refractive index and optical absorption", "method": {"name": "r²SCAN+U+rVV10 by independent particles, moved to HSE06's gap, without excitons, local fields, phonons or spin–orbit coupling", "program": "dft", "known_error": "We have no test on magnets, and in our tests on 54 other crystals with direct gaps over 1.2 eV, it missed the refractive index measured below the gap by 3% on average."}, "notes": ["In a magnet one shift for all transitions is crude, and those within an ion's own shell, which colour many such crystals, are missing. Local fields would lower the index and the absorption most for light polarised perpendicular to its layers. In our tests on four layered semiconductors, that index less the one within the layers was 0.2 to 0.6 too high, so a large birefringence may be half the real one, and a small one many times too small or of the wrong sign.", "The onsets share the error of HSE06's gap. In our tests on 44 magnetic insulators of 3d metals, HSE06 missed the measured gap, mostly an edge of absorption, by 0.7 eV on average, and was usually too wide.", "Coordinates of k are in the reciprocal axes of the conventional cell.", "The remaining notes are on the crystal's structure and ground state.", "In our tests on oxides, the gap in r²SCAN with a U missed measured ones by 0.5 eV on average, and was about as often too wide as too narrow.", "r²SCAN+U+rVV10 can choose the wrong magnetic order, or give one to a crystal that really has none."], "values": {"refractive_index_at_long_wavelengths": 2.6, "electronic_permittivity": 6.76, "refractive_index_at_589_nm": 2.82, "refractive_index_at_589_nm_by_polarisation": {"at 29° from a": 2.36, "at 42° from c": 3.01, "along b": 3.03}, "birefringence_at_long_wavelengths": 0.564, "birefringence_at_589_nm": 0.67, "abbe_number": null, "onset_of_direct_absorption_at_1_per_μm_eV": 2.82, "onset_above_band_gap_eV": 0.34, "onset_of_direct_absorption_at_10_per_μm_eV": 3.13, "direct_absorption_at_589_nm_per_μm": 0, "efficiency_of_an_ideal_solar_cell_0.5_μm_thick_by_direct_absorption_percent": 5.8}, "structure": {"cell": {"a": 10.08, "b": 2.85, "c": 6.614, "beta": 102.86}, "sites": [["Co", "2a", 0, 0, 0], ["Mn", "4i", 0.3341, 0, 0.6686], ["O", "4i", 0.0381, 0, 0.2905], ["O", "4i", 0.294, 0, 0.3728], ["O", "4i", 0.3746, 0, 0.9621]], "relaxed_in": "r²SCAN+U+rVV10 (U = 2.3 eV on Co and 1.7 eV on Mn)", "starting_structure": "a calculated one from the Alexandria database"}, "ground_state": {"method": "r²SCAN+U+rVV10", "program": "dft", "energy_above_hull_meV_per_atom": 122, "magnetic_order": "ferromagnetic"}, "notes_on_the_results": {"notes": ["Every transition is moved up by 1.13 eV, which makes the least direct gap 2.80 eV, as in HSE06. The band gap in HSE06 is 2.48 eV, and without a phonon or the flip of a spin nothing is absorbed between the two.", "The transition across r²SCAN+U+rVV10's least direct gap, at a point near k = (0.83, 0.27, 0.03), is weak: its Kane energy 2|p|²/m is 0.26 eV, as a mean over polarisations. The first transition at that point whose mean Kane energy is 1 eV or more lies 1.73 eV higher.", "The polarisations' onsets lie close together: their spread, from where one reaches 1 per μm to where all do, is 0.06 eV.", "Up to 10 eV, the mean ε₂, smoothed by 0.1 eV, has peaks of 11 at 5.3 eV and 7.4 at 6.5 eV.", "The mean index rises by 0.2187 from 656 to 486 nm, for an Abbe number of 8.3, which doesn't count, since with the flip of a spin the crystal could absorb some of that light across its band gap.", "Sunlight (AM1.5G) offers 6.5 mA/cm² above the band gap of 2.48 eV, of which a film 500 nm thick on a mirror, with no reflection at its front, absorbs 2.9 by direct transitions. With only the radiative loss of a perfect absorber with that gap, a film's efficiency would be 5.8%."]}, "run_times": {"this_property": ["HSE06 single point with band energies (9 atoms, 80 k-points, bands at 6 k-points, spin-polarised): 25 s on 16 vCPUs (AMD EPYC).", "r²SCAN+U+rVV10 single point with independent-particle optics (9 atoms, 640 k-points, 83 bands, k·p interpolation between the k-points, spin-polarised): 47 s on 16 vCPUs (AMD EPYC).", "r²SCAN+U+rVV10 single point with independent-particle optics (9 atoms, 640 k-points, 1 k-point for the optics, 28 empty bands, spin-polarised): 45 s on 16 vCPUs (AMD EPYC).", "Together these used 31 vCPU-minutes."]}}